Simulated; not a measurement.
{"formula": "CrCoP2", "space_group": "P2_1/m", "property": "magnetic ground state among collinear orders", "method": {"name": "r²SCAN", "program": "dft", "known_error": "On metals of V to Ni other than oxides and halides in our tests, it told rightly whether a magnet has a net moment or is an antiferromagnet in 82 of 96, made strong magnets' net moments 14% too large on average, and gave moments to 13 of 22 that have no magnetic order. Its competing phases and elements may have used any of our builds. Put on one zero, their energies agreed within 0.13 meV per atom in nine of ten, but about one magnetic run in fifty ended in another state."}, "notes": ["The moments are spins alone, and a site's is that within a sphere whose radius is about 0.4 of its atom's shortest bond.", "A label such as P1 counts that element's sites, in the structure's order.", "r²SCAN puts the magnetic metals Cr, Fe and Co too low in energy beside many of their compounds, so one that has been made can seem unstable, most of all where that element is among its competing phases.", "Plain r²SCAN's moments in the antiferromagnetic metals that we tested were about right where the measured ones are large, but 1 to 2 μB too high where those are about 2 μB or less. Plain r²SCAN also gives moments, small or large, to many metals that have no magnetic order."], "caution": "Some of these results are doubtful; see the notes after them.", "structure": {"cell": {"a": 5.099, "b": 3.435, "c": 5.904, "beta": 89.89}, "sites": [["Cr", "2e", 0.002, 0.25, 0.219], ["Co", "2e", 0.5046, 0.25, 0.2636], ["P", "2e", 0.2489, 0.25, 0.5827], ["P", "2e", 0.6944, 0.25, 0.9144]], "relaxed_in": "r²SCAN", "starting_structure": "a calculated one from the Open Quantum Materials Database"}, "values": {"magnetic_order": "antiferromagnetic", "kind_of_order_is_decided_in_this_method": true, "net_moment_μB_per_formula_unit": 0.0, "site_moments_μB": {"Cr": [2.49, -2.49], "Co": [0.41, -0.41], "P1": [0.1, -0.1]}, "list_of_orders": [{"order": "the ground state's order (spins opposed in all of the Cr–Cr pairs at 3.05 Å, none at 3.73 Å and none at 5.14 Å)", "energy_meV_per_magnetic_atom": -65}, {"order": "spins opposed in all of the Cr–Cr pairs at 3.05 Å, none at 3.73 Å and all at 5.14 Å", "energy_meV_per_magnetic_atom": -45}, {"order": "parallel spins", "energy_meV_per_magnetic_atom": 0}, {"order": "spins opposed in all of the Cr–Cr pairs at 3.05 Å, all at 3.73 Å and none at 5.14 Å", "energy_meV_per_magnetic_atom": 15.1}]}, "ground_state": {"method": "r²SCAN", "program": "dft", "energy_above_hull_meV_per_atom": 58}, "notes_on_the_results": {"notes": ["By their coarse meshes of k-points, the list's energies can be several meV off.", "Another structure of this formula, one built by analogy with a form of MnCoP₂, in space group Pmc2_1, lies 25 meV per atom below the crystal.", "Spins are opposed in all of the Cr–Cr pairs at 3.10 Å and in none at 3.43 Å. The spins form (001) layers 2.6 to 3.3 Å apart, two up and two down.", "This is the lowest state found from 30 collinear starts. The list's distances and energies, per Cr, are from rougher runs with fewer k-points, on one structure close to the final one. With the two compared states relaxed and with the full k-points, this state lies 40 meV per Cr below parallel spins. The list leaves out further states, from +21 up."]}}